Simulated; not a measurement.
{"formula": "C12H9MnO3S", "space_group": "P2_1/m", "property": "magnetic ground state among collinear orders", "method": {"name": "r²SCAN+rVV10", "program": "dft", "known_error": "On insulators without a U in our tests, it told rightly whether a magnet has a net moment or is an antiferromagnet in 124 of 135, missed measured ordered moments by 0.4 μB on average, and gave an order to 9 of 22 that really have none. Its competing phases and elements may have used any of our builds. Put on one zero, their energies agreed within 0.13 meV per atom in nine of ten, but about one magnetic run in fifty ended in another state."}, "caution": "Some of these results are doubtful; see the notes after them.", "values": {"magnetic_order": "none", "kind_of_order_is_decided_in_this_method": true, "net_moment_μB_per_formula_unit": 0.0}, "structure": {"cell": {"a": 6.287, "b": 9.016, "c": 9.808, "beta": 96.66}, "sites": [["Mn", "2e", 0.0292, 0.25, 0.3818], ["H", "2e", 0.3655, 0.25, 0.5983], ["H", "4f", 0.1194, 0.6025, 0.1162], ["H", "4f", 0.2771, 0.5655, 0.982], ["H", "4f", 0.3232, 0.0075, 0.439], ["H", "4f", 0.4, 0.6114, 0.148], ["C", "2e", 0.3402, 0.25, 0.4875], ["C", "2e", 0.9187, 0.25, 0.5381], ["C", "4f", 0.138, 0.6004, 0.6828], ["C", "4f", 0.2675, 0.5507, 0.0914], ["C", "4f", 0.276, 0.1083, 0.1313], ["C", "4f", 0.2961, 0.1695, 0.2625], ["C", "4f", 0.3133, 0.1207, 0.4036], ["O", "2e", 0.8462, 0.25, 0.6414], ["O", "4f", 0.2392, 0.4995, 0.7241], ["S", "2e", 0.2618, 0.25, 0.0153]], "relaxed_in": "r²SCAN+rVV10", "starting_structure": "a measured one from the Crystallography Open Database"}, "ground_state": {"method": "r²SCAN+rVV10", "program": "dft", "energy_above_hull_meV_per_atom": 289}, "notes_on_the_results": {"notes": ["No moments survive from a start with parallel spins.", "In our tests on crystals of molecules, so narrow a gap in r²SCAN+rVV10 was typically 25 to 40% narrower than HSE06's."]}}